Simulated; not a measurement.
{"formula": "HfTi2Mn", "space_group": "Immm", "property": "optical response and colour of a metal", "method": {"name": "r²SCAN", "program": "dft", "known_error": "In our tests on 21 metals, its reflectance near 633 nm missed the measured one by 4 percentage points in the median, but by 19 to 28 in copper, TiN and AuAl₂, and in an earlier test by 38 in VN."}, "notes": ["The spectrum is that of independent particles, without local fields or spin–orbit coupling. The free electrons' damping isn't calculated, but taken as 0.1 eV. The transitions between bands are smeared by 0.1 eV, and their lifetimes, which would smooth peaks and dips, are left out.", "A reflectance is a flat surface's at normal incidence, and the colour is that of its mirror reflection in daylight. They and ε are means over polarisations. The film is free-standing and has that mean ε, and the sunlight is AM1.5G. The sphere is far smaller than the wavelength, and a value for a range is a mean over photon energy.", "The lowest plasmon is taken as the first energy at which ε₁ rises through zero with an ε₂ under 2, or under 5 if that zero is sharp. The strongest peak of energy loss can lie far higher. Over 8 eV ε₁ often grazes zero, so the plasmon can be many eV wide, and another zero could have counted. Its energy hasn't been tested against measurement."], "structure": {"cell": {"a": 3.103, "b": 4.584, "c": 9.245}, "sites": [["Hf", "2a", 0, 0, 0], ["Ti", "4j", 0.5, 0, 0.2892], ["Mn", "2c", 0.5, 0.5, 0]], "relaxed_in": "r²SCAN", "starting_structure": "a calculated one from the Alexandria database"}, "values": {"unscreened_plasma_energy_of_free_electrons_eV": 3.73, "least_unscreened_plasma_energy_over_polarisations_eV": 3.42, "polarisation_of_plasmon_and_onset": "along a", "lowest_plasmon_eV": 9.47, "interband_onset_eV": null, "reflectance_percent": {"450 nm": 59, "550 nm": 57, "633 nm": 57, "650 nm": 57}, "permittivity_at_633_nm": {"ε1": 9.3, "ε2": 31}, "interband_ε2": {"0.5 eV": 36, "0.75 eV": 34, "1 eV": 31, "1.25 eV": 27, "1.5 eV": 25, "2 eV": 30, "3 eV": 20, "5 eV": 11}, "colour_CIELAB": {"L*": 80, "a*": 0, "b*": -1, "C*": 1}, "sunlight_absorbed_by_an_opaque_piece_percent": 43, "daylight_through_a_10_nm_film_percent": 14, "width_of_hyperbolic_range_eV": 0.0, "absorption_of_a_small_sphere_in_water_um2_per_um3": {"400 to 700 nm": 9.8, "700 to 1350 nm": 4.0}, "mean_interband_ε2_from_800_to_2500_nm": 30}, "ground_state": {"method": "r²SCAN", "program": "dft", "energy_above_hull_meV_per_atom": 21, "magnetic_order": "none"}, "notes_on_the_results": {"notes": ["The free electrons' plasma energy is 3.73 eV (4.0 along a, 3.4 along b and 3.7 along c). The plasmon is given for light polarised along a, where the crystal conducts best. That polarisation's ε₁ first rises through zero at 0.72 eV, but with an ε₂ of 31 that is too damped to count as a plasmon. The lowest zero that is sharp, or has little loss, is the plasmon at 9.47 eV.", "Up to 8 eV, the mean ε₂ of the transitions between bands has a local peak of 30 at 2.0 eV. For light polarised along a, the ε₂ of the transitions between bands is already over 1 at 0.3 eV, the lowest energy that is looked at, so no onset is given. A clear window, in which it stays under 1 just above the plasmon, is looked for only where the plasmon lies under 5 eV.", "At 633 nm, depending on the polarisation, it reflects 59% along a, 56% along b and 56% along c, a contrast of 4 points by the unrounded values.", "The absorption of a small sphere of it in water has no strong, clear peak between 0.5 and 5 eV, but rises to 49 μm² per μm³ by 5 eV. The sphere's plasmon needs ε₁ near −3.5 and a small ε₂.", "From 2.41 eV to 2.76 eV, ε₁ is negative for one polarisation and positive for another, and that is the widest of several such stretches. But to count as hyperbolic it has to be larger in size than ε₂ in both, and no such range is 0.05 eV wide. Within that stretch it comes nearest at 2.58 eV, where ε is −3.3 + 28i along a, −1.4 + 25i along b and 3.0 + 27i along c."]}, "run_times": {"this_property": ["r²SCAN single point with independent-particle optics (4 atoms, 960 k-points, 480-point k-mesh for the optics, 74 bands, k·p interpolation between the k-points): 47 s on 4 vCPUs (AMD EPYC)."]}}